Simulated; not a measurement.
{"formula": "Hf3NiIr2Ga2Al", "space_group": "Amm2", "property": "optical response and colour of a metal", "method": {"name": "r²SCAN", "program": "dft", "known_error": "In our tests on 21 metals, its reflectance near 633 nm missed the measured one by 4 percentage points in the median, but by 19 to 28 in copper, TiN and AuAl₂, and in an earlier test by 38 in VN."}, "notes": ["The spectrum is that of independent particles, without local fields or spin–orbit coupling. The free electrons' damping isn't calculated, but taken as 0.1 eV. The transitions between bands are smeared by 0.1 eV, and their lifetimes, which would smooth peaks and dips, are left out.", "A reflectance is a flat surface's at normal incidence, and the colour is that of its mirror reflection in daylight. They and ε are means over polarisations. The film is free-standing and has that mean ε, and the sunlight is AM1.5G. The sphere is far smaller than the wavelength, and a value for a range is a mean over photon energy. The dip is the lowest clear local minimum from 390 to 750 nm, and its place is only rough.", "The lowest plasmon is taken as the first energy at which ε₁ rises through zero with an ε₂ under 2, or under 5 if that zero is sharp. The strongest peak of energy loss can lie far higher. Over 8 eV ε₁ often grazes zero, so the plasmon can be many eV wide, and another zero could have counted. Its energy hasn't been tested against measurement."], "values": {"unscreened_plasma_energy_of_free_electrons_eV": 1.88, "least_unscreened_plasma_energy_over_polarisations_eV": 0.96, "polarisation_of_plasmon_and_onset": "along a", "lowest_plasmon_eV": 17.64, "interband_onset_eV": null, "reflectance_percent": {"450 nm": 49, "550 nm": 47, "633 nm": 54, "650 nm": 54}, "permittivity_at_633_nm": {"ε1": 5.7, "ε2": 24}, "dip_in_reflectance": {"wavelength_nm": 530, "reflectance_percent": 46}, "interband_ε2": {"0.5 eV": 24, "0.75 eV": 19, "1 eV": 27, "1.25 eV": 26, "1.5 eV": 37, "2 eV": 24, "3 eV": 20, "5 eV": 15}, "colour_CIELAB": {"L*": 75, "a*": 5, "b*": 0, "C*": 5}, "sunlight_absorbed_by_an_opaque_piece_percent": 46, "daylight_through_a_10_nm_film_percent": 23, "width_of_hyperbolic_range_eV": 0.0, "absorption_of_a_small_sphere_in_water_um2_per_um3": {"400 to 700 nm": 11, "700 to 1350 nm": 3.1}, "mean_interband_ε2_from_800_to_2500_nm": 26}, "structure": {"cell": {"a": 3.218, "b": 12.607, "c": 7.227}, "sites": [["Hf", "2a", 0, 0, 0], ["Hf", "4d", 0, 0.1968, 0.4185], ["Ni", "2a", 0, 0, 0.6128], ["Ir", "4e", 0.5, 0.1644, 0.1167], ["Ga", "4e", 0.5, 0.1305, 0.7415], ["Al", "2b", 0.5, 0, 0.3551]], "relaxed_in": "r²SCAN", "starting_structure": "a calculated one from the Open Quantum Materials Database"}, "ground_state": {"method": "r²SCAN", "program": "dft", "energy_above_hull_meV_per_atom": 4, "magnetic_order": "none"}, "notes_on_the_results": {"notes": ["The free electrons' plasma energy is 1.88 eV (2.9 along a, 1.0 along b and 1.0 along c). The plasmon is given for light polarised along a, where the crystal conducts best. That polarisation's ε₁ first rises through zero at 0.55 eV, but with an ε₂ of 46 that is too damped to count as a plasmon. The lowest zero that is sharp, or has little loss, is the plasmon at 17.64 eV.", "Up to 8 eV, the mean ε₂ of the transitions between bands has a local peak of 38 at 1.5 eV. For light polarised along a, the ε₂ of the transitions between bands is already over 1 at 0.3 eV, the lowest energy that is looked at, so no onset is given. A clear window, in which it stays under 1 just above the plasmon, is looked for only where the plasmon lies under 5 eV.", "At 633 nm, depending on the polarisation, it reflects 51% along a, 54% along b and 56% along c, a contrast of 5 points.", "The absorption of a small sphere of it in water has no strong, clear peak between 0.5 and 5 eV, but rises to 36 μm² per μm³ by 5 eV. The sphere's plasmon needs ε₁ near −3.5 and a small ε₂.", "From 4.08 eV to 5.05 eV, ε₁ is negative for one polarisation and positive for another, and that is the widest of several such stretches. But to count as hyperbolic it has to be larger in size than ε₂ in both, and no such range is 0.05 eV wide. Within that stretch it comes nearest at 4.56 eV, where ε is 2.4 + 15i along a, −0.67 + 15i along b and −2.3 + 14i along c."]}, "run_times": {"this_property": ["r²SCAN single point with independent-particle optics (9 atoms, 420 k-points, 210-point k-mesh for the optics, 155 bands, k·p interpolation between the k-points): 3.9 min on 4 vCPUs (Intel Xeon)."]}}